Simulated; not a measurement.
{"series": "adsorption of a growth species, as the crystal changes (reaction: As₄(g) → As₄*; face: (001)-2×1; cover: none)", "what_changes": "the crystal", "about": "These values are gathered from the members' own records, and the series may have further members that aren't given here. A pair of members is compared in the methods that have both. The methods disagree on it if two put it in opposite orders, each by more than any stated margin, and it's otherwise too close to tell if one is within that margin. Signs are counted likewise. A percentage is null where the mean size is within the margin. Agreement between methods doesn't show that they're right.", "quantities": [{"quantity": "the adsorption energy, in eV", "methods_and_checks": ["Plane-wave PAW DFT on slabs in the DFT code, with no zero-point terms. A learned potential proposed the structures, r²SCAN+rVV10 converged them, and any other method is a single point on those. This sort of step hasn't been checked against measurements. Where 17 of our saddles' energies from the gas were set against experiments, mostly for small molecules on silicon and metals, r²SCAN+rVV10 was off by 0.38 eV on average (70% of their mean size), and too low in 16. On the same structures the error was 0.30 eV (55%) in rev-vdW-DF2, 0.28 eV (51%) in RPBE. RPBE has no dispersion term, so can put a state that dispersion binds, as it does a large adsorbed molecule, far too high. The methods' agreement is therefore also counted without it."], "members": [{"member": "Ge", "r²SCAN+rVV10": -1.4, "HSE06-D3(BJ)": -1.74, "rev-vdW-DF2": -1.22, "RPBE": -0.21}, {"member": "Si", "r²SCAN+rVV10": -1.32, "HSE06-D3(BJ)": -1.66, "rev-vdW-DF2": -1.31, "RPBE": -0.39}], "agreement": {"margin": 0.03, "all methods but RPBE": {"on_each_member's_sign": {"agree": 2, "disagree": 0}, "on_each_pair's_order": {"agree": 0, "disagree": 1}}, "all methods": {"on_each_member's_sign": {"agree": 2, "disagree": 0}, "on_each_pair's_order": {"agree": 0, "disagree": 1}}, "HSE06-D3(BJ) against r²SCAN+rVV10": {"on_each_member's_sign": {"agree": 2, "disagree": 0}, "on_each_pair's_order": {"agree": 1, "disagree": 0}, "mean_difference": -0.34, "mean_absolute_difference_as_percent_of_the_mean_size": 25.0, "mean_absolute_difference_in_changes_between_members_as_percent_of_their_mean_size": 0.0}, "rev-vdW-DF2 against r²SCAN+rVV10": {"on_each_member's_sign": {"agree": 2, "disagree": 0}, "on_each_pair's_order": {"agree": 0, "disagree": 1}, "mean_difference": 0.095, "mean_absolute_difference_as_percent_of_the_mean_size": 7.0, "mean_absolute_difference_in_changes_between_members_as_percent_of_their_mean_size": 212.5}, "RPBE against r²SCAN+rVV10": {"on_each_member's_sign": {"agree": 2, "disagree": 0}, "on_each_pair's_order": {"agree": 0, "disagree": 1}, "mean_difference": 1.06, "mean_absolute_difference_as_percent_of_the_mean_size": 77.9, "mean_absolute_difference_in_changes_between_members_as_percent_of_their_mean_size": 325.0}}}]}